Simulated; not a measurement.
{"formula": "Bi3SbTe6", "space_group": "R-3m", "property": "a dopant's or impurity's charge states, levels and formation energy", "of": {"defect": "interstitial Ru"}, "series": ["Guests between the atoms in Bi3SbTe6 (R-3m)", "Ru between the atoms in different crystals"], "results": {"r²SCAN+rVV10": {"method": {"name": "r²SCAN+rVV10 supercell at one k-point, searched from several starting structures in PBEsol, corrected for its size, and set against HSE06's band edges, with the energies of the states that are stable or nearly so from a larger supercell of 120 atoms at four k-points", "program": "VASP 6.6.1 for the supercells and the alignment of the band edges, and our DFT code for the host's permittivities, gap in HSE06 and competing phases, with our own scripts for the search, the relaxations and the size correction", "known_error": "As it's run here, against 10 measured levels of interstitials (all in Si or Ge), this method was 0.08 eV off on average, or 7% of the gap (18% at worst), where guessing mid-gap is 27% off. Any that it didn't find in the gap (2) count as at its edge. That passed our mark. As it's run here, against 33 measured levels of 4d and 5d metals on a site (21 in Si or Ge), this method was 0.18 eV off on average, or 14% of the gap (35% at worst), and mostly too high, where guessing mid-gap is 26% off. Any that it didn't find in the gap (5) count as at its edge. That passed our mark. For impurities of all sorts it missed our pass mark in Ge, since it lacked over a fifth of the levels and it often mistook the change from one guest to another: 29 levels were 24% of the gap off on average, and mostly too high. The tests of the method as it's run here weren't blind: the calculation, and our rules for which values count, were refined after results on those cases had been seen, though nothing was fitted to them. Formation energies were checked only for 8 interstitial 3d metals in Si, and were 0.43 eV (16%) from measured ones on average, and mostly too low.", "formation_energies": "They are VASP's, all lowered by 0.01 eV, which is our DFT code's difference from it on single points at a charge of +2, each with its own elements. That is because VASP's PAW files here are lighter."}, "values": {"host_band_gap_in_HSE06_eV": 0.7, "stable_charges": [2, 1, 0, -2], "further_charges_may_be_stable": true, "transition_levels": [{"charges": "+2/+1", "above_valence_band_eV": 0.35, "below_conduction_band_eV": 0.34}, {"charges": "+1/0", "above_valence_band_eV": 0.44, "below_conduction_band_eV": 0.26}, {"charges": "0/-2", "above_valence_band_eV": 0.65, "below_conduction_band_eV": 0.05}], "formation_energy_with_fermi_level_at_valence_band_top_eV": {"+4": 2.26, "+3": 1.89, "+2": 1.85, "+1": 2.2, "0": 2.64, "-2": 3.94}, "formation_energy_with_fermi_level_in_mid_gap_eV": 2.54, "growth_for_these_energies": {"favours_the_defect": "most", "chemical_potentials_from_elements_at_0_K_eV": {"Ru": -0.92}, "in_equilibrium_with": ["solid Sb₂Te₃ from the Materials Project", "solid RuSbTe from our own calculations", "solid RuTe₂ from the Materials Project"]}, "unpaired_electrons": {"+2": 0, "+1": 1, "0": 2, "-2": 0}, "capture_of_a_carrier": {"check_of_the_relaxation_energy": {"method": "r²SCAN+rVV10 in VASP, on its own structures, corrected for each cell's size", "in_the_first_supercell_at_one_k_point_eV": 0.06, "in_120_atoms_with_four_k_points_eV": 0.06}, "charge_before": 1, "captures": "hole", "zero_phonon_line_eV": 0.36, "relaxation_energy_eV": 0.06, "mean_phonon_energy_meV": null, "huang_rhys_factor": null, "classical_barrier_to_nonradiative_capture_eV": null, "emission_peak_if_radiative_eV": 0.29}}, "bader_charges": {"method": "Bader's partition of r²SCAN+rVV10's density in our DFT code, on VASP's structures and spins, in units of e. They are usually much smaller than formal charges.", "by_the_cell's_charge": {"+2": {"guest": 0.08, "nearest_neighbours": [{"element": "Sb", "count": 2, "mean_charge": 0.61, "in_the_perfect_crystal": 0.58}, {"element": "Te", "count": 6, "mean_charge": -0.33, "in_the_perfect_crystal": -0.39}]}, "+1": {"guest": 0.02, "nearest_neighbours": [{"element": "Sb", "count": 1, "mean_charge": 0.55, "in_the_perfect_crystal": 0.58}, {"element": "Te", "count": 6, "mean_charge": -0.34, "in_the_perfect_crystal": -0.39}]}, "0": {"guest": -0.02, "nearest_neighbours": [{"element": "Sb", "count": 1, "mean_charge": 0.52, "in_the_perfect_crystal": 0.58}, {"element": "Te", "count": 6, "mean_charge": -0.35, "in_the_perfect_crystal": -0.39}]}, "−2": {"guest": -0.39, "nearest_neighbours": [{"element": "Bi", "count": 2, "mean_charge": 0.64, "in_the_perfect_crystal": 0.75}, {"element": "Sb", "count": 1, "mean_charge": 0.49, "in_the_perfect_crystal": 0.58}, {"element": "Te", "count": 3, "mean_charge": -0.46, "in_the_perfect_crystal": -0.53}]}}}, "second_code": {"method": "Our DFT code repeated the stable states in r²SCAN+rVV10 as single points on VASP's structures and spins, with its own PAW files and its own energies of the elements. It then searched each for a lower electronic state, with the spin free and the atoms held. The structures, the band edges, any change in a larger supercell and any hydrogen-like estimate are taken from the first calculation, so those aren't checked.", "levels_above_valence_band": {"(+2/+1)": {"VASP_eV": 0.35, "dft_eV": 0.35, "difference_as_percent_of_the_gap": -1.3}, "(+1/0)": {"VASP_eV": 0.44, "dft_eV": 0.43, "difference_as_percent_of_the_gap": -1.1}}, "formation_energy_from_the_elements_in_mid_gap": {"VASP_eV": 1.64, "dft_eV": 1.62, "difference_as_percent": -0.9}, "search_by_charge": {"+2": "It found no state more than 0.05 eV lower.", "+1": "It found no state more than 0.05 eV lower.", "0": "It found no state more than 0.05 eV lower.", "−2": "It found no state more than 0.05 eV lower."}}, "g0w0": {"method": "Our DFT code ran G₀W₀ from r²SCAN, without spin–orbit coupling, on the host's own cell, with a k-mesh of 2×2×2, and on the defect's closed shells, with the supercell's 60 sites and one k-point. A closed shell's quasiparticle gives the level with the atoms held, and our own code corrects that for the cell's size, taking its charge as a point. VASP's energy of the relaxation that follows is added where an electron leaves, and subtracted where one arrives. A level that takes several electrons at once is the mean of its steps. These levels weren't converged in the cell's size or checked against measurements, and a d or f level can depend strongly on the functional from which G₀W₀ starts.", "host's_gap_eV": 0.68, "levels": {"(+2/+1)": {"r²SCAN+rVV10's_level_as_percent_of_HSE06's_gap": 51, "G₀W₀'s_level_above_its_valence_band_eV": 0.42, "as_percent_of_its_gap": 62, "steps": [{"from_charge": 2, "to_charge": 1, "G₀W₀'s_level_with_the_atoms_held_eV": 0.53, "change_in_a_larger_supercell_eV": 0.03}]}}}}, "HSE06": {"method": {"name": "HSE06 supercell at one k-point, with the atoms relaxed from where r²SCAN+rVV10 left them after a search in PBEsol, and corrected for its size, with r²SCAN+rVV10's changes of energy in a larger supercell of 120 atoms at four k-points", "program": "Our DFT code, after the semilocal runs in VASP 6.6.1, with our own scripts for the search, the relaxations and the size correction", "known_error": "As it's run here, against 9 measured levels of interstitials (all in Si or Ge), this method was 0.13 eV off on average, or 12% of the gap (28% at worst), where guessing mid-gap is 26% off. Any that it didn't find in the gap (2) count as at its edge. That missed our pass mark, since it lacked over a fifth of the levels. It gave no value for 1 more. As it's run here, against 33 measured levels of 4d and 5d metals on a site (21 in Si or Ge), this method was 0.12 eV off on average, or 10% of the gap (32% at worst), and mostly too high, where guessing mid-gap is 26% off. Any that it didn't find in the gap (6) count as at its edge. That passed our mark. For impurities of all sorts it missed our pass mark in Ge, since it lacked over a fifth of the levels and it often mistook the change from one guest to another: 30 levels were 24% of the gap off on average, and mostly too high. The tests of the method as it's run here weren't blind: the calculation, and our rules for which values count, were refined after results on those cases had been seen, though nothing was fitted to them."}, "values": {"host_band_gap_eV": 0.72, "stable_charges": [2, 1, 0], "transition_levels": [{"charges": "+2/+1", "above_valence_band_eV": 0.43, "below_conduction_band_eV": 0.29}, {"charges": "+1/0", "above_valence_band_eV": 0.45, "below_conduction_band_eV": 0.26}]}}, "DD-RSH-CAM": {"method": {"name": "DD-RSH-CAM supercell at one k-point, with the atoms relaxed from where r²SCAN+rVV10 left them after a search in PBEsol, and corrected for its size, with r²SCAN+rVV10's changes of energy in a larger supercell of 120 atoms at four k-points", "program": "Our DFT code, after the semilocal runs in VASP 6.6.1, with our own scripts for the search, the relaxations and the size correction", "known_error": "As it's run here, against 9 measured levels of interstitials (all in Si or Ge), this method was 0.23 eV off on average, or 20% of the gap (54% at worst), and mostly too high, where guessing mid-gap is 26% off. Any that it didn't find in the gap (2) count as at its edge. That missed our pass mark, since it lacked over a fifth of the levels. It gave no value for 1 more. As it's run here, against 31 measured levels of 4d and 5d metals on a site (21 in Si or Ge), this method was 0.17 eV off on average, or 13% of the gap (32% at worst), and mostly too high, where guessing mid-gap is 25% off. Any that it didn't find in the gap (6) count as at its edge. That passed our mark. It gave no value for 2 more. For impurities of all sorts it missed our pass mark in Ge, since it lacked over a fifth of the levels and it often mistook the change from one guest to another: 30 levels were 23% of the gap off on average, and mostly too high. The tests of the method as it's run here weren't blind: the calculation, and our rules for which values count, were refined after results on those cases had been seen, though nothing was fitted to them."}, "values": {"host_band_gap_eV": 0.56, "stable_charges": [2, 0], "further_charges_may_be_stable": true, "transition_levels": [{"charges": "+2/0", "above_valence_band_eV": 0.27, "below_conduction_band_eV": 0.3}]}}}, "formation_energy_from_the_elements_in_mid_gap": {"about": "The guest comes from its element at 0 K, and any atom that it replaces returns to its own, so no compound limits their chemical potentials. The Fermi level is in the middle of HSE06's gap, and each method has its own lowest charge there. The elements have r²SCAN's structures and magnetic orders in each method, but for weak moments and moves worth under 0.05 eV, and any change that r²SCAN found in a larger supercell is added in each. Unless it's noted otherwise, the r²SCAN and rev-vdW-DF2 values are VASP's, shifted by our DFT code's difference from it on single points in r²SCAN. The HSE06 value comes from the same code and supercells as its levels, with no dispersion forces. The rev-vdW-DF2 value comes from single points in VASP on r²SCAN's structures and spins, at each charge within 0.5 eV of the lowest in r²SCAN. HSE06's and rev-vdW-DF2's formation energies haven't been checked against measurements. HSE06's value rests on elemental Ru, and a hybrid is poorly suited to a metal with partly filled d bands.", "r²SCAN+rVV10": {"program": "VASP, shifted towards our DFT code", "charge": 2, "energy_eV": 1.62}, "HSE06": {"program": "our DFT code", "charge": 2, "energy_eV": 1.1, "by_charge_with_fermi_level_at_valence_band_top_eV": {"+2": 0.39, "+1": 0.82, "0": 1.27}}, "rev-vdW-DF2": {"program": "VASP, shifted towards our DFT code", "charge": 2, "energy_eV": 1.69}, "agreement": {"on_the_sign": "they agree", "spread_eV": 0.59, "spread_as_percent_of_the_mean_size": 40}}, "explaining_quantities": {"about": "These are for the first supercell, and the charges that came out stable, except those whose energy is only an estimate. Each functional relaxes from the last one's structure, and stops once it's predicted to gain under 8 meV more (16 in r²SCAN, after its first step), so distances may be a few hundredths of an Å off its own minimum, or still the last one's. One k-point can split bonds that should be equal, by as much as 6% for a soft centre in a narrow gap, and so a splitting of that size doesn't show a real distortion. A guest's move off its site may be false too. Orbitals are Kohn–Sham ones at the supercell's one k-point, which misses the band edges, and count from that functional's own valence-band top with no correction for the cell's charge, so they aren't transition levels. The nearest atoms needn't all be bonded.", "host_band_edges_on_r²SCAN+rVV10's_structure_with_the_mean_potentials_aligned": {"r²SCAN+rVV10": {"valence_band_top_eV": 0.0, "conduction_band_bottom_eV": 0.53}, "HSE06": {"valence_band_top_eV": -0.16, "conduction_band_bottom_eV": 0.54}}, "host_static_permittivity_in_r²SCAN_principal_values": [25.4, 127.7, 127.7], "r²SCAN+rVV10": {"moments_and_shares": "within VASP's atomic spheres", "by_charge": {"+2": {"nearest_atoms_Å": {"Te": [2.75, 2.75, 2.76, 2.76, 2.78, 2.78], "Sb": [3.16, 3.3]}, "largest_move_of_a_host_atom_Å": 0.12, "the_cell's_moment_μB": 0, "highest_filled_orbital": {"eV": -0.32, "percent_on_the_guest": 24}, "lowest_empty_orbital": {"eV": 0.35, "percent_on_the_guest": 32}}, "+1": {"nearest_atoms_Å": {"Te": [2.77, 2.77, 2.78, 2.78, 2.81, 2.81], "Sb": [2.81]}, "largest_move_of_a_host_atom_Å": 0.23, "the_cell's_moment_μB": 1, "moment_on_the_guest_μB": 0.5, "highest_filled_orbital": {"eV": 0.13, "percent_on_the_guest": 34}, "lowest_empty_orbital": {"eV": 0.41, "percent_on_the_guest": 35}}, "0": {"nearest_atoms_Å": {"Sb": [2.76], "Te": [2.78, 2.78, 2.8, 2.82, 2.82, 2.83]}, "largest_move_of_a_host_atom_Å": 0.27, "the_cell's_moment_μB": 2, "moment_on_the_guest_μB": 1.04, "highest_filled_orbital": {"eV": 0.25, "percent_on_the_guest": 35}, "lowest_empty_orbital": {"eV": 0.61, "percent_on_the_guest": 33}}, "-2": {"nearest_atoms_Å": {"Sb": [2.46], "Te": [2.72, 2.73, 2.73], "Bi": [2.86, 2.86]}, "largest_move_of_a_host_atom_Å": 0.33, "the_cell's_moment_μB": 0, "highest_filled_orbital": {"eV": 0.18, "percent_on_the_guest": 34}, "lowest_empty_orbital": {"eV": 1.01, "percent_on_the_guest": 4}}}}, "HSE06": {"moments_and_shares": "Hirshfeld's and Voronoi's, in our DFT code", "by_charge": {"+2": {"nearest_atoms_Å": {"Te": [2.74, 2.74, 2.74, 2.74, 2.75, 2.76], "Sb": [3.16, 3.31]}, "the_cell's_moment_μB": 0, "highest_filled_orbital": {"eV": -0.31, "percent_on_the_guest": 4}, "lowest_empty_orbital": {"eV": 0.71, "percent_on_the_guest": 19}}, "+1": {"nearest_atoms_Å": {"Te": [2.76, 2.76, 2.76, 2.76, 2.81, 2.81], "Sb": [2.79]}, "largest_move_of_a_host_atom_Å": 0.27, "the_cell's_moment_μB": 1, "moment_on_the_guest_μB": 0.54, "highest_filled_orbital": {"eV": 0.16, "percent_on_the_guest": 21}, "lowest_empty_orbital": {"eV": 0.76, "percent_on_the_guest": 22}}, "0": {"nearest_atoms_Å": {"Sb": [2.72], "Te": [2.78, 2.78, 2.8, 2.83, 2.83, 2.83]}, "largest_move_of_a_host_atom_Å": 0.31, "the_cell's_moment_μB": 2, "moment_on_the_guest_μB": 1.14, "highest_filled_orbital": {"eV": 0.25, "percent_on_the_guest": 22}, "lowest_empty_orbital": {"eV": 1.02, "percent_on_the_guest": 19}}}}, "DD-RSH-CAM": {"moments_and_shares": "Hirshfeld's and Voronoi's, in our DFT code", "by_charge": {"+2": {"nearest_atoms_Å": {"Te": [2.74, 2.74, 2.75, 2.75, 2.76, 2.76], "Sb": [3.18, 3.32]}, "largest_move_of_a_host_atom_Å": 0.13, "the_cell's_moment_μB": 0, "highest_filled_orbital": {"eV": -0.37, "percent_on_the_guest": 2}, "lowest_empty_orbital": {"eV": 0.58, "percent_on_the_guest": 19}}, "0": {"nearest_atoms_Å": {"Sb": [2.68], "Te": [2.81, 2.81, 2.83, 2.87, 2.87, 2.88]}, "largest_move_of_a_host_atom_Å": 0.33, "the_cell's_moment_μB": 2, "moment_on_the_guest_μB": 1.42, "highest_filled_orbital": {"eV": -0.01, "percent_on_the_guest": 17}, "lowest_empty_orbital": {"eV": 0.97, "percent_on_the_guest": 15}}}}}, "structure": {"host": {"relaxed_in": "r²SCAN+rVV10", "relaxed_by": "our DFT code", "cell": {"a": 8.738, "c": 31.27}, "sites": [["Bi", "18h", 0.1658, 0.8342, 0.7317], ["Sb", "6c", 0, 0, 0.3973], ["Te", "3a", 0, 0, 0], ["Te", "6c", 0, 0, 0.2124], ["Te", "9e", 0.5, 0, 0], ["Te", "18h", 0.162, 0.838, 0.5479]], "starting_structure": "an ordered model of a disordered alloy, made by putting other elements into a structure from the Materials Project or the Crystallography Open Database and relaxing it with the learned potential PET-OMat"}, "defect_in_r²SCAN+rVV10": {"supercell_vectors_Å": [[-4.369, -2.523, -10.423], [8.738, 5.045, -10.423], [0.0, -15.135, 0.0]], "the_16_nearest_atoms_from_the_guest_by_charge_Å": {"+2": [["Te", -2.07, 1.18, -1.38], ["Te", -0.02, -2.38, -1.38], ["Te", 0.02, 2.34, 1.46], ["Te", 2.04, -1.16, 1.46], ["Te", 2.07, 1.2, -1.4], ["Te", -2.04, -1.18, 1.48], ["Sb", -0.04, -0.02, -3.16], ["Sb", 0.04, 0.02, 3.3], ["Te", 4.4, -2.53, -1.38], ["Te", 0.01, 5.08, -1.38], ["Te", -4.41, -2.55, -1.33], ["Te", -4.4, 2.53, 1.45], ["Te", -0.01, -5.08, 1.44], ["Te", 4.42, 2.55, 1.4], ["Bi", -2.13, 3.81, -3.14], ["Bi", 2.24, -3.75, -3.14]], "+1": [["Te", 0.03, -2.49, -1.21], ["Te", -2.14, 1.27, -1.21], ["Te", -1.98, -1.15, 1.58], ["Te", 2.16, 1.25, -1.23], ["Sb", -0.02, -0.01, -2.81], ["Te", 2.03, -1.13, 1.59], ["Te", 0.04, 2.32, 1.59], ["Sb", 0.07, 0.04, 3.52], ["Te", -4.36, -2.52, -1.22], ["Te", 4.42, -2.51, -1.27], ["Te", 0.04, 5.08, -1.26], ["Bi", -2.22, -3.77, -3.01], ["Bi", -4.38, -0.04, -3.01], ["Te", 0.03, -5.08, 1.56], ["Te", -4.38, 2.56, 1.57], ["Bi", -2.12, 3.84, -3.05]], "0": [["Sb", 0.0, 0.0, -2.76], ["Te", 0.03, -2.51, -1.2], ["Te", -2.16, 1.28, -1.2], ["Te", 2.19, 1.26, -1.22], ["Te", 2.03, -1.15, 1.59], ["Te", 0.02, 2.33, 1.59], ["Te", -2.02, -1.17, 1.59], ["Sb", 0.06, 0.04, 3.5], ["Te", -4.36, -2.52, -1.21], ["Te", 0.02, 5.06, -1.25], ["Te", 4.39, -2.52, -1.25], ["Bi", -2.22, -3.77, -3.0], ["Bi", -4.38, -0.03, -3.0], ["Te", -4.38, 2.55, 1.57], ["Te", 0.02, -5.07, 1.57], ["Bi", 4.39, -0.04, -3.03]], "-2": [["Sb", -2.02, -1.16, 0.79], ["Te", 0.49, -2.32, -1.33], ["Te", -1.77, 1.59, -1.33], ["Te", 0.53, 0.31, 2.66], ["Bi", 2.52, -1.03, 0.88], ["Bi", 0.37, 2.7, 0.87], ["Te", 2.63, 1.52, -1.25], ["Bi", 0.44, 0.26, -3.26], ["Te", -1.73, -3.58, 2.59], ["Te", -3.96, 0.31, 2.59], ["Te", -4.02, -2.32, -1.37], ["Bi", 0.42, -4.81, 0.83], ["Bi", -3.96, 2.79, 0.83], ["Bi", -1.72, -3.5, -3.31], ["Bi", -3.89, 0.27, -3.32], ["Te", 2.59, -3.58, 2.62]]}}}, "notes": {"on all the methods": ["Charges from +4 to −2 were calculated, in a supercell of 60 atoms whose images lie 11.6 Å apart. There, at one mean-value k-point, away from Γ, VASP relaxed 235 defect structures with PBEsol, and then, with r²SCAN+rVV10, the best at each charge that the defect held. A relaxation stops, often at its first step in the second functional, once it is predicted to gain under 4 meV more in the first or 8 meV in the second (16 after its first step), and that gain is counted. One that runs out of steps may have up to 50 meV left. The size correction (after Kumagai and Oba) uses a static permittivity of 25 to 128 by axis. Of the structures in PBEsol, 168 began from random places, at charges of +4, +3, +2, +1, 0, −1 and −2, and three of these came to no usable end. An earlier best structure at each such charge was also relaxed further in PBEsol, towards a tolerance of 0.2 meV. Where PBEsol left other forms near the best there, the lowest few were relaxed in r²SCAN+rVV10 too. Last, eight in PBEsol began from the best structure of a nearby charge. That stage, with its finds carried to nearby charges, lowered the first supercell's own state by 0.09 eV at −2. Since the first supercell's size can decide between close structures, four more of them, at charges of +2 and −2, were relaxed in r²SCAN+rVV10 in a larger one too. No clearly lower state came of that.", "Only its likeliest places and some random ones were calculated, so a lower one may have been missed.", "A guest that takes a host atom's site, and leaves that atom between the others, can count as this defect too, but the search often misses such forms. The values aren't compared with those of the two as separate defects, which may cost less.", "Only the nearest neighbours are listed, so longer bonds may be left out.", "Every value leaves out spin–orbit coupling, which in r²SCAN+rVV10 narrows the host's gap by 0.46 eV (84%).", "The host was relaxed with its symmetry kept. On a coarser k-mesh that both codes took, VASP's gap with the supercell's PAW files differs from our DFT code's in HSE06 by −0.063 eV (−9.0%), and in DD-RSH-CAM by −0.051 eV (−9.0%). The conduction-band bottom is set by our DFT code's gap, so depths below it from VASP's cells would change by as much against VASP's own.", "DD-RSH-CAM's share of exact exchange comes from the electronic permittivity in r²SCAN, and wasn't made self-consistent. Fitted to the screening in the random-phase approximation on r²SCAN's bands, its inverse range is 1.16 Å⁻¹.", "Spin–orbit coupling closes the host's gap in r²SCAN, or nearly does, and may invert its bands, so that gap's change may understate how far the edges move.", "The search can still miss a lower structure. In 91 settled defects of a random sample, twelve further random starting structures at each charge that they held lowered the least energy at some Fermi level by over 0.1 eV in 11, in r²SCAN's first supercell. The median of those falls was 0.4 eV (17% of the gap), and the largest 1.9 eV. Counting unstable charges too, 27 of 424 states fell by over 0.1 eV. This record's search had one more round than was tested there, and how often that still misses a structure wasn't measured.", "At a charge of −2, the search's last stage replaced its earlier state, for a gain of under 0.5 eV. That earlier state could still be the lower in a larger supercell or a hybrid.", "To scale any error here, 0.1 eV is 14% of this crystal's gap in HSE06. The tests and other runs of ours that the methods' notes cite mostly used earlier builds of the programs."], "on r²SCAN+rVV10": ["Aligned by the mean electrostatic potential, HSE06's valence-band top lies 0.16 eV below r²SCAN+rVV10's, and its conduction-band bottom level with r²SCAN+rVV10's, whose gap is 0.53 eV with the supercell's settings. Unless it is said below, a deep level stays put while those edges move, so its depth changes by that edge's shift.", "With r²SCAN+rVV10, VASP also relaxed the states that are stable or nearly so in a larger supercell, of 120 atoms whose images lie 16.9 Å apart, and corrected them likewise. That changed their energies by 0.00 eV at +3, +0.02 eV at +2, +0.05 eV at +1, +0.03 eV at 0 and +0.15 eV at −2. In that cell they and the perfect crystal were last relaxed with four k-points in place of one, which by itself changed their energies by up to 0.12 eV. The results include those changes, while the structures and the relaxation that follows a capture are the first cell's. Any other charge takes the change of the nearest one that was repeated. Counting from the valence-band top, the first cell alone gave (+2/+1) at 0.32 eV; (+1/0) at 0.47 eV; (0/−2) unsettled at 0.58 eV.", "The level (0/−2) is where those two charges cross, but the charge −1 may be stable between them, since its hole might trap itself in so polar a crystal, and no distortion that would trap it was calculated. The charge of 0 may not be stable at all, since the state at a charge of −1 may lie lower.", "At a charge of +2, it has 6 Te at 2.75 to 2.78 Å and 2 Sb at 3.16 to 3.30 Å. At a charge of +1, with one unpaired electron and 52% of the atoms' spin on one Ru, it has 6 Te at 2.77 to 2.81 Å and 1 Sb at 2.81 Å. At a charge of 0, with two unpaired electrons and 58% of the atoms' spin on one Ru, it has 1 Sb at 2.76 Å and 6 Te at 2.78 to 2.83 Å. At a charge of −2, it has 1 Sb at 2.46 Å, 3 Te at 2.72 Å and 2 Bi at 2.86 Å.", "These energies put the crystal 1 meV per atom above its competing phases of other formulas, which is within the functional's error, so it is taken as level with them, which narrows the chemical potentials' range or fixes them. From its element at 0 K, whatever else that would form, it costs 0.92 eV less.", "At a charge of +1 the defect can capture a hole from the valence-band top, which frees 0.36 eV. The atoms then move, by 4.7 amu^½ Å in mass-weighted distance, and give 0.06 eV to phonons, so the emission peaks at 0.29 eV. Of that relaxation, 0.05 eV is the correction for the cell's size, mostly for the ions' polarisation beyond it. The motion and its forces are only those within the cell. They relax too little within the cell for the phonons' energy to be told from noise, but by a classical estimate the band is 0.14 eV wide at half its height at 300 K. The two states' parabolas cross 0.33 eV up, which is the classical barrier to capture without light. Any error in HSE06's gap passes into these energies. This isn't the light of a transition within Ru's own d or f shells, which wasn't calculated. With so little relaxation the barrier can't be told from noise either. In our tests of an earlier version of this method in GaN, emission peaks were 0.15 to 0.9 eV too low, or 4 to 26% of its gap.", "Where Ru has a partly filled d or f shell, its levels are less sure, since r²SCAN misplaces such a shell.", "These further numbers aren't settled. A state at a charge of −1 isn't counted, since a carrier might trap itself more deeply. If it is counted, then by r²SCAN+rVV10's own states, at +4, +3, +2, +1, 0, −1 and −2, the metastable (−1/−2) lies 0.16 eV below the conduction-band bottom. A carrier in a wide orbital is counted from its band edge there, and moves with it from r²SCAN to HSE06. The energy of so spread an electron depends on the cell. At its one k-point, the perfect crystal's lowest empty level lies 0.44 eV above the conduction-band bottom.", "At a charge of +4, where it isn't stable, the last carriers may be the band's own, which only so small a cell holds near the defect. The level (0/−2) lies so near the conduction-band bottom that the charge −2 may not be stable. The charge +1 is stable by only 0.04 eV, which is within this method's error, so it may not be stable at all.", "The chemical potentials rest on energies at 0 K in r²SCAN+rVV10, by our DFT code, of the elements, the host and any competing phases, each relaxed within its symmetry and searched for lower magnetic states in small cells. Those phases were picked from lists of known and predicted crystals by earlier calculations and learned potentials' estimates, so one may have been missed. Unmeasured cells that seem to be only the host with a little of the guest weren't counted."], "on HSE06": ["Our DFT code then relaxed the perfect cell and eight of the defect's structures in HSE06, on the same lattice but without dispersion forces. The perfect cell's atoms moved by up to 0.04 Å, which gained 0.05 eV, and the defect's structures were given the same moves beforehand. The valence-band top and the gap of 0.72 eV are HSE06's by our DFT code for the crystal's own cell, whose atoms were relaxed likewise, but on a k-mesh and with its symmetry kept. That widened the gap by 0.02 eV.", "At each structure's end our DFT code searched for a lower electronic state, with the net spin free. The atoms were held in that search, so it can miss a state that is lower only once they have moved. For the states that count it found none more than 0.03 eV lower.", "With r²SCAN+rVV10, VASP also relaxed the states that are stable or nearly so in a larger supercell, of 120 atoms whose images lie 16.9 Å apart, and corrected them likewise. That changed their energies by 0.00 eV at +3, +0.02 eV at +2, +0.05 eV at +1, +0.03 eV at 0 and +0.15 eV at −2. In that cell they and the perfect crystal were last relaxed with four k-points in place of one, which by itself changed their energies by up to 0.12 eV. HSE06 wasn't run in that cell, and its energies at those charges are given the same changes. Any other charge takes the change of the nearest one that was repeated.", "As the Fermi level rises through the gap, the defect's charge goes from +2 to +1, then 0. (+2/+1) lies 0.43 eV above the valence-band top and 0.29 eV below the conduction-band bottom. (+1/0) lies 0.45 eV above the valence-band top and 0.26 eV below the conduction-band bottom. No negative state was found to be stable in the gap (though the crossing (0/−2) lies only 0.01 eV inside the conduction band).", "Counting from the valence-band top, the study from r²SCAN+rVV10's energies, in HSE06's gap of 0.70 eV on r²SCAN's structure, has (+2/+1) at 0.36 eV; (+1/0) at 0.44 eV; (0/−2) unsettled at 0.65 eV.", "At a charge of +2, it has 6 Te at 2.75 Å and 2 Sb at 3.16 to 3.31 Å. At a charge of +1, with one unpaired electron and 49% of the atoms' spin on one Ru, it has 6 Te at 2.76 to 2.81 Å and 1 Sb at 2.79 Å. At a charge of 0, with two unpaired electrons and 55% of the atoms' spin on one Ru, it has 1 Sb at 2.72 Å and 6 Te at 2.78 to 2.83 Å.", "At a charge of −2 it can rearrange, but the best such structure that was found misses being stable by 0.01 eV where it comes nearest: it has 1 Sb at 2.46 Å, 3 Te at 2.71 Å and 2 Bi at 2.84 Å.", "The defect's own relaxation in HSE06 gained 0.03 eV at +4, 0.02 eV at +3, 0.02 eV at +2, 0.02 eV at +1, 0.03 eV at 0 and 0.02 eV at −2.", "At a charge of +1 the defect can capture a hole from the valence-band top, which frees 0.43 eV. The atoms then move, by 5.2 amu^½ Å in mass-weighted distance, and give 0.13 eV to phonons, so the emission peaks at 0.30 eV. Of that relaxation, 0.06 eV is the correction for the cell's size, mostly for the ions' polarisation beyond it. The motion and its forces are only those within the cell. They relax too little within the cell for the phonons' energy to be told from noise, but by a classical estimate the band is 0.19 eV wide at half its height at 300 K. As it came, that energy is 12 meV, for a Huang–Rhys factor of 10.8, which is only for information. The two states' parabolas cross 0.17 eV up, which is the classical barrier to capture without light. Any error in HSE06's gap passes into these energies. This isn't the light of a transition within Ru's own d or f shells, which wasn't calculated. With so little relaxation the barrier can't be told from noise either. This hybrid's light, as it's calculated here, wasn't checked against measurement.", "Where Ru has a partly filled d or f shell, its levels are less sure, since its starting structures and spins come from semilocal functionals, and a hybrid too can misplace such a shell.", "These further numbers aren't settled. A state at a charge of −1 isn't counted, since a carrier is held only weakly or loosely, and a distortion that wasn't calculated might trap it. If it is counted, then by HSE06's own states, at +4, +3, +2, +1, 0, −1 and −2, the uncounted state at a charge of −1 misses being stable by 0.16 eV.", "The charge +1 is stable by only 0.01 eV, which is within this method's error, so it may not be stable at all."], "on DD-RSH-CAM": ["Our DFT code then relaxed the perfect cell and eight of the defect's structures in DD-RSH-CAM, on the same lattice but without dispersion forces. The perfect cell's atoms moved by up to 0.02 Å, which gained 0.01 eV, and the defect's structures were given the same moves beforehand. The valence-band top and the gap of 0.56 eV are DD-RSH-CAM's by our DFT code for the crystal's own cell, whose atoms were relaxed likewise, but on a k-mesh and with its symmetry kept. That hardly changed the gap. DD-RSH-CAM's share of exact exchange falls from 100% at short range to 4% at long range, which is the inverse of the crystal's electronic permittivity, and is half way between at 0.4 Å.", "At each structure's end our DFT code searched for a lower electronic state, with the net spin free. The atoms were held in that search, so it can miss a state that is lower only once they have moved. For the states that count it found none more than 0.03 eV lower.", "With r²SCAN+rVV10, VASP also relaxed the states that are stable or nearly so in a larger supercell, of 120 atoms whose images lie 16.9 Å apart, and corrected them likewise. That changed their energies by 0.00 eV at +3, +0.02 eV at +2, +0.05 eV at +1, +0.03 eV at 0 and +0.15 eV at −2. In that cell they and the perfect crystal were last relaxed with four k-points in place of one, which by itself changed their energies by up to 0.12 eV. DD-RSH-CAM wasn't run in that cell, and its energies at those charges are given the same changes. Any other charge takes the change of the nearest one that was repeated.", "As the Fermi level rises through the gap, the defect's charge goes from +2 to 0. (+2/0) lies 0.27 eV above the valence-band top and 0.30 eV below the conduction-band bottom. It takes more than one electron at once, but there the charge +1 lies 0.02 eV higher, so near that a negative U isn't shown. No negative state was found to be stable in the gap (though the crossing (0/−2) lies only 0.17 eV inside the conduction band).", "Counting from the valence-band top, the study from r²SCAN+rVV10's energies, in HSE06's gap of 0.7 eV, has (+2/+1) at 0.36 eV; (+1/0) at 0.44 eV; (0/−2) unsettled at 0.65 eV. That puts (+2/+1) 0.34 eV and (+1/0) 0.26 eV below HSE06's conduction-band bottom.", "At a charge of +2, it has 6 Te at 2.75 Å and 2 Sb at 3.18 to 3.32 Å. At a charge of 0, with two unpaired electrons and 67% of the atoms' spin on one Ru, it has 1 Sb at 2.68 Å and 6 Te at 2.81 to 2.88 Å.", "At a charge of −2 it can rearrange, but the best such structure that was found misses being stable by 0.33 eV where it comes nearest: it has 1 Sb at 2.46 Å, 3 Te at 2.71 Å and 2 Bi at 2.84 Å.", "The defect's own relaxation in DD-RSH-CAM gained 0.01 eV at +4, 0.02 eV at +3, 0.01 eV at +2, 0.01 eV at +1, 0.05 eV at 0 and 0.02 eV at −2.", "The following capture's numbers are only for information, and aren't settled, since one of its two states isn't counted as stable. At a charge of +1 the defect can capture a hole from the valence-band top, which frees 0.29 eV. The atoms then move, by 5.1 amu^½ Å in mass-weighted distance, and give 0.15 eV to phonons, so the emission peaks at 0.14 eV. Of that relaxation, 0.06 eV is the correction for the cell's size, mostly for the ions' polarisation beyond it. The motion and its forces are only those within the cell. By the forces that set off that motion, the phonons' mean energy is 11 meV, and so the Huang–Rhys factor is 14. That makes the band 0.10 eV wide at half its height in the cold, and 0.21 eV at 300 K. The two states' parabolas cross 0.03 eV up, which is the classical barrier to capture without light. Any error in DD-RSH-CAM's gap passes into these energies. This capture is at the level (+2/+1), 0.29 eV above the valence-band top and 0.27 eV below the conduction-band bottom. That isn't among the levels above, since the state at a charge of +1 misses being stable by 0.02 eV where it comes nearest. In that state, with one unpaired electron and 56% of the atoms' spin on one Ru, it has 6 Te at 2.76 to 2.82 Å and 1 Sb at 2.80 Å.", "Where Ru has a partly filled d or f shell, its levels are less sure, since its starting structures and spins come from semilocal functionals, and a hybrid too can misplace such a shell. That near the valence-band top, and at so high a charge, (+2/0) may not lie in the gap at all, given the error of the correction for the cell's size.", "These further numbers aren't settled. A state at a charge of −1 isn't counted, since a carrier is held only weakly or loosely, and a distortion that wasn't calculated might trap it. If it is counted, then by DD-RSH-CAM's own states, at +4, +3, +2, +1, 0, −1 and −2, the uncounted state at a charge of −1 misses being stable by 0.28 eV."]}, "run_times": ["HSE06 single point, with a search for lower states, in our DFT code, 2 runs (60 to 61 atoms): 521 to 643 s each on 8 vCPUs (Intel Xeon).", "HSE06 relaxation, with a search for lower states, in our DFT code, 9 runs (60 to 61 atoms): 581 to 4,394 s each on 8 vCPUs (AMD EPYC, Intel Xeon).", "HSE06 band edges of the host in our DFT code, 2 runs (20 atoms): 47 to 67 s each on 16 vCPUs (AMD EPYC, Intel Xeon).", "HSE06 relaxation of the host's own cell in our DFT code (20 atoms): 63 s on 8 vCPUs (AMD EPYC).", "DD-RSH-CAM single point, with a search for lower states, in our DFT code, 2 runs (60 to 61 atoms): 268 to 1,200 s each on 8 vCPUs (AMD EPYC, Intel Xeon).", "DD-RSH-CAM relaxation, with a search for lower states, in our DFT code, 9 runs (60 to 61 atoms): 595 to 5,601 s each on 8 vCPUs (AMD EPYC, Intel Xeon).", "DD-RSH-CAM band edges of the host in our DFT code, 2 runs (20 atoms): 55 to 75 s each on 16 vCPUs (AMD EPYC, Intel Xeon).", "DD-RSH-CAM relaxation of the host's own cell in our DFT code (20 atoms): 223 s on 8 vCPUs (Intel Xeon).", "HSE06 single point of a reference in our DFT code (2 atoms): 35 s on 8 vCPUs (AMD EPYC).", "r²SCAN+rVV10 single point, with a search for lower states, in our DFT code, 5 runs (60 to 61 atoms): 95 to 301 s each on 8 vCPUs (AMD EPYC, Intel Xeon).", "r²SCAN+rVV10 single point of a reference in our DFT code (2 atoms): 4 s on 8 vCPUs (AMD EPYC).", "G₀W₀ of the host in our DFT code (20 atoms): 46 s on 16 vCPUs (AMD EPYC).", "G₀W₀ of a doped supercell in our DFT code (61 atoms): 149 s on 16 vCPUs (AMD EPYC)."]}